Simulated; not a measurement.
{"formula": "Tl3Pb2CeTe6", "space_group": "C2/m", "property": "orbital make-up of the electronic states", "method": {"name": "r²SCAN+rVV10, with Löwdin's projections of the states", "program": "our DFT code", "known_error": "In our tests on 61 crystals, our DFT code and VASP agreed within 0.05 eV on a centre and 1 point on a share nine times in ten, but another choice of orbitals often changes a share by 10 to 60% of itself, and typically moves a centre by 0.1 eV, or by 0.3 for an early metal's d and 0.7 for a metal's p."}, "notes": ["Our DFT code projects the states on free atoms' orbitals, made orthogonal by Löwdin's method, and our own script averages over energy, so counts and shares are approximate.", "A shell's centre is the mean energy of the middle 80% of its filled states, over all its element's atoms, and its marks are the means around their 10% and 90% points. Its count includes its share of the bonds, so a formally empty shell has one too.", "Densities of states are of both spins, and are converged to about 5%, except beside narrow peaks and in dips. Those at the Fermi level are averaged over about 0.1 eV, so beside a steep edge they take in its tail.", "The rest of the states lies in shells that aren't named, such as most elements' outer s, or in no orbital, as between the atoms. Most metals' empty p shells aren't projected on, so their neighbours' counts and shares take in part of that weight.", "The d shell of Ce is wide enough to take in part of the neighbours' states, so its weight in the filled states and at the Fermi level can be too high.", "These states are calculated without spin–orbit coupling, which would split Ce 4f, Pb 6p, Te 5p and Tl 6p.", "The remaining notes are on the crystal's structure and ground state.", "r²SCAN leaves the 4f electron of trivalent Ce at the Fermi level, which can make an insulator a metal. A partly filled 4f shell has several states in r²SCAN, and a calculation can end in one that is up to 0.1 eV per atom above the lowest."], "values": {"filled_shells": {"Tl 6s": {"electrons_per_atom": 1.8, "centre_eV": -4.59, "lower_mark_eV": -6.1, "upper_mark_eV": -0.5}, "Tl 6p": {"electrons_per_atom": 1.2, "centre_eV": null, "lower_mark_eV": null, "upper_mark_eV": -0.9}, "Pb 6s": {"electrons_per_atom": 1.9, "centre_eV": -7.27, "lower_mark_eV": -9.9, "upper_mark_eV": -1.7}, "Pb 6p": {"electrons_per_atom": 1.8, "centre_eV": null, "lower_mark_eV": null, "upper_mark_eV": -1.1}, "Ce 5d": {"electrons_per_atom": 2.2, "centre_eV": null, "lower_mark_eV": null, "upper_mark_eV": -0.3}, "Ce 4f": {"electrons_per_atom": 1.0, "centre_eV": -0.61, "lower_mark_eV": -1.5, "upper_mark_eV": -0.1}, "Te 5s": {"electrons_per_atom": 1.7, "centre_eV": -10.4, "lower_mark_eV": -11.3, "upper_mark_eV": -7.9}, "Te 5p": {"electrons_per_atom": 4.3, "centre_eV": -1.7, "lower_mark_eV": -4.2, "upper_mark_eV": -0.4}}, "states_at_the_fermi_level_per_eV_per_atom": 0.61, "mean_states_per_eV_per_atom_in_ranges_from_the_fermi_level": {"−1.5 to 0 eV": 0.95, "−0.3 to 0 eV": 0.89, "0 to 0.3 eV": 0.28, "0 to 1.5 eV": 0.83}, "shares_at_the_fermi_level_percent": {"Te 5p": 50, "Ce 4f": 18, "Tl 6s": 16, "Ce 5d": 7, "Pb 6s": 4, "Pb 6p": 2, "Tl 6p": 2, "Te 5s": 1, "the rest": 1}, "states_at_the_fermi_level_per_eV_per_atom_of_its_element": {"Tl 6s": 0.39, "Tl 6p": 0.04, "Pb 6s": 0.14, "Pb 6p": 0.066, "Ce 5d": 0.52, "Ce 4f": 1.31, "Te 5s": 0.011, "Te 5p": 0.61}}, "structure": {"cell": {"a": 7.938, "b": 13.711, "c": 8.096, "beta": 109.18}, "sites": [["Tl", "2a", 0, 0, 0], ["Tl", "4g", 0, 0.328, 0], ["Pb", "4h", 0, 0.1643, 0.5], ["Ce", "2d", 0, 0.5, 0.5], ["Te", "4i", 0.2627, 0, 0.7379], ["Te", "8j", 0.2362, 0.3398, 0.7295]], "relaxed_in": "r²SCAN+rVV10", "starting_structure": "a calculated one from the Alexandria database"}, "ground_state": {"method": "r²SCAN+rVV10", "program": "our DFT code", "energy_above_hull_meV_per_atom": 57, "magnetic_order": "none"}, "notes_on_the_results": {"notes": ["Part of Tl 6p lies far down, among the s bands, which pull its lower mark down to −10.6 eV, and can pull its centre too, which comes out at −3.58 eV, so neither is given as a value.", "Part of Pb 6p lies far down, among the s bands, which pull its lower mark down to −9.7 eV, and can pull its centre too, which comes out at −2.99 eV, so neither is given as a value.", "Part of Ce 5d lies far down, among the s bands, which pull its lower mark down to −9.3 eV, and can pull its centre too, which comes out at −2.44 eV, so neither is given as a value.", "Energies are from the Fermi level, and states are counted down to −12 eV, or −17 for Tl 6s, Tl 6p, Pb 6s, Pb 6p, Ce 5d, Te 5s and Te 5p. A shell may have gaps between its marks, so its centre is a mean and needn't be a level. Weight in a distant band can pull a mark far out, and the centre too.", "Within 1.5 eV of the Fermi level the density of states, per eV and atom and averaged over about 0.1 eV, is highest (3.71) at +0.75 eV. It stays above half of that from +0.63 to +0.93 eV. Within 1.5 eV of the Fermi level it is lowest (0.000) at the upper end of that range."]}, "run_times": {"this_property": ["Our DFT code, r²SCAN+rVV10 single point with density of states (12 atoms, 180 k-points, 900-point k-mesh for the density of states): 2.8 min on 16 vCPUs (Intel Xeon)."]}}